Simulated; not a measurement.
{"formula": "Nb4FeP", "space_group": "P4/mcc", "property": "surface energy and work function", "of": {"face": "(1 1 0)", "terminations": ["2 Nb, with Nb at 1.42 Å beneath it as cut", "Nb, with FeP at 0.77 Å beneath it as cut"]}, "method": {"name": "r²SCAN on a slab", "program": "dft", "known_error": "In our r²SCAN tests on four faces of Fe and Ni, work functions were 0.25 to 1.0 eV too low, and Fe's mean surface energy matched measurement; other magnets' are untested."}, "notes": ["The slab was started in the crystal's magnetic order, and no other was tried at the face.", "The surface stress is rough: in our test on one face of a metal, it went from 0.8 to 1.9 N/m with the mesh and the thickness.", "The moments are sizes, for each element's outermost atoms, however deep those lie. Each is within a sphere whose radius is about 0.4 of its atom's shortest bond, so a change in that bond at the face changes the value by that alone.", "The cut breaks 41.3 Nb–Nb (2.83 to 3.27 Å), 9.2 Nb–Fe (2.63 Å) and 9.2 Nb–P (2.63 Å) bonds per nm², for the two new faces together.", "The slab's two sides differ, so its energy and stress are their means, and any pair of numbers is in the order of the terminations.", "The slab is bare and stoichiometric. A learned potential (PET-OMat) chose its cut and starting positions, from which r²SCAN relaxed it, with its middle held. A reconstruction may have been missed, and no other thickness was tried.", "The remaining notes are on the crystal's structure and ground state.", "r²SCAN puts the magnetic metals Cr, Fe and Co too low in energy beside many of their compounds, so one that has been made can seem unstable, most of all where that element is among its competing phases.", "r²SCAN can give a metal moments that are too large, or that the real one lacks, and can choose the wrong order."], "structure": {"cell": {"a": 6.168, "c": 4.992}, "sites": [["Nb", "8m", 0.1622, 0.3378, 0], ["Fe", "2a", 0, 0, 0.25], ["P", "2c", 0.5, 0.5, 0.25]], "relaxed_in": "r²SCAN", "starting_structure": "a calculated one from the Materials Project", "slab": {"atoms": 36, "thickness_A": 13.1, "surface_cell": {"a": 4.99, "b": 8.72, "gamma": 90.0}}}, "values": {"mean_surface_energy_J_per_m2": 2.55, "work_function_eV": [3.99, 3.83], "mean_tensile_surface_stress_averaged_over_directions_N_per_m": 0.9, "outer_atoms_move_out_from_slab_middle_A": [{"Nb": -0.18}, {"Nb": -0.27}], "moment_within_spheres_of_topmost_atoms_μB": [{"Fe": 1.85}, {"Fe": 2.58}], "their_moment_within_spheres_in_the_crystal_μB": [{"Fe": 1.83}, {"Fe": 1.83}]}, "ground_state": {"method": "r²SCAN", "program": "dft", "energy_above_hull_meV_per_atom": 131, "magnetic_order": "ferromagnetic"}, "notes_on_the_results": {"notes": ["Another cut of this face gives 2.72 J/m², as the mean of its two sides.", "Another cut of this face gives 2.61 J/m²."]}, "run_times": {"this_property": ["The learned potential PET-OMat, first guess at the structure, which DFT may not use (12 atoms): 7 s on 4 vCPUs (AMD EPYC).", "The learned potential PET-OMat, screening and relaxations of candidate slabs, 4 runs: from 66 s (at most 96 atoms, 1 face) to 2.2 min (at most 96 atoms, 12 faces) on 16 vCPUs (AMD EPYC), summing to 6.5 min.", "r²SCAN relaxation in a fixed cell, 2 runs (spin-polarised, cell with vacuum): 2.0 min (48 atoms, 24 k-points, 5 steps) and 3.5 min (36 atoms, 36 k-points, 7 steps) on 16 vCPUs (AMD EPYC).", "r²SCAN single point, 2 runs (spin-polarised): 5 s (24 atoms, 605 k-points) and 7 s (48 atoms, 55 k-points, cell with vacuum) on one H100 GPU.", "r²SCAN single point, 2 runs (spin-polarised): 53 s (12 atoms, 1,053 k-points) and 4.2 min (36 atoms, 81 k-points, cell with vacuum) on 4 vCPUs.", "r²SCAN relaxation in a fixed cell, 4 runs (spin-polarised, cell with vacuum): from 1.9 min (36 atoms, 40 k-points, 7 steps) to 14 min (72 atoms, 18 k-points, 10 steps) on 16 vCPUs (AMD EPYC), summing to 26 min.", "r²SCAN single point, 6 runs (spin-polarised): from 58 s (12 atoms, 1,155 k-points) to 10 min (72 atoms, 45 k-points, cell with vacuum) on 16 vCPUs (AMD EPYC), summing to 21 min.", "Together these used 16 vCPU-hours and 12 s of an H100.", "These runs were for 6 cuts of its faces together."]}}